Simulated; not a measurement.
{"formula": "YCu3Fe4O12", "space_group": "Im-3", "property": "Bader charges", "method": {"name": "r²SCAN+U (U = 2.5 eV on Fe), with Bader's analysis of the density", "program": "our DFT code", "known_error": "In our tests on over 100 crystals, our DFT code's and VASP's mean charges of an element differed by 0.01 e in the median, and by about 0.3 e at most, in perchlorates, where our DFT code's match a calculation with all the electrons."}, "notes": ["A Bader charge is not an oxidation state: in a salt it's usually smaller, and in an alloy it also counts how the atoms share the space.", "Our own script averages the atoms' charges, and gives any maximum of the density on a bond between two like atoms of a non-metal or metalloid to those atoms.", "The remaining notes are on the crystal's structure and ground state.", "The measured crystal that matches it was made under high pressure, and may be only metastable at normal pressure.", "r²SCAN binds monovalent Cu in oxides too weakly against divalent Cu and the metal, by about 0.1 eV for each Cu atom in our test against measurement. So it makes Cu₂O unstable against CuO and Cu, though the real one is stable.", "In our tests on oxides, the gap in r²SCAN with a U missed measured ones by 0.5 eV on average, and was about as often too wide as too narrow.", "r²SCAN+U can choose the wrong magnetic order, or give one to a crystal that really has none."], "structure": {"cell": {"a": 7.365}, "sites": [["Y", "2a", 0, 0, 0], ["Cu", "6b", 0, 0.5, 0.5], ["Fe", "8c", 0.25, 0.25, 0.25], ["O", "24g", 0, 0.1648, 0.3085]], "relaxed_in": "r²SCAN+U (U = 2.5 eV on Fe)", "starting_structure": "a measured one from the Crystallography Open Database"}, "values": {"mean_charges_e": {"Y": 2.26, "Cu": 1.3, "Fe": 1.93, "O": -1.16}, "mean_basin_volumes_Å3": {"Y": 12.0, "Cu": 9.0, "Fe": 7.2, "O": 11.0}}, "ground_state": {"method": "r²SCAN+U", "program": "our DFT code", "energy_above_hull_meV_per_atom": 24, "magnetic_order": "antiferromagnetic"}, "run_times": {"this_property": ["Our DFT code, r²SCAN+U single point with Bader charges (40 atoms, 5×5×5 k-mesh, spin-polarised): 28 s on 16 vCPUs (AMD EPYC)."]}}